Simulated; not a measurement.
{"material": "amorphous Sb₁₄Se₆₄Te₁₃S₉", "nominal_atomic_percent": {"S": 9.0, "Sb": 14.0, "Se": 64.0, "Te": 13.0}, "how_its_cells_were_made": "A learned potential (a NEP) cooled 6 melts of about 100 atoms (starting temperature 1200 K) at 0.7 K/ps, under 0.3 GPa, and another, PET-MAD, annealed them. VASP, in r²SCAN+rVV10 without spin, then relaxed each glass's atoms and volume at 0 K. The melts were cooled under a load, which was chosen to bring six trial glasses near their measured densities. So fast a quench leaves more disorder than a real glass has, and the composition may really crystallise or unmix.", "cell": "Number 5 of 6. One cell's values scatter about the glass's.", "atoms_in_the_cell": {"S": 9, "Sb": 14, "Se": 64, "Te": 13}, "structure": {"method": "A learned potential's quench, last relaxed in r²SCAN+rVV10 by our DFT code.", "cubic_cell_side_angstrom": 14.545, "positions_angstrom": {"S": [[7.25, 10.08, 4.24], [7.19, 2.68, 1.2], [2.63, 3.9, 4.55], [7.34, 3.77, 8.43], [2.85, 8.86, 14.47], [4.65, 11.24, 6.8], [0.25, 14.24, 6.69], [4.19, 9.37, 3.14], [12.56, 7.94, 6.5]], "Sb": [[13.23, 11.1, 13.16], [4.92, 8.13, 1.09], [11.49, 12.78, 2.38], [0.69, 4.85, 3.04], [13.14, 6.7, 8.61], [6.8, 4.29, 13.87], [10.47, 13.2, 6.06], [8.92, 9.37, 5.89], [6.57, 12.26, 5.16], [5.53, 2.37, 7.21], [7.17, 5.77, 6.91], [4.0, 5.89, 4.55], [5.66, 3.99, 10.5], [9.35, 3.56, 2.07]], "Se": [[9.15, 0.34, 10.71], [1.58, 1.37, 6.18], [0.52, 5.23, 7.55], [12.27, 1.17, 8.91], [11.44, 13.0, 13.01], [1.44, 7.49, 5.04], [12.7, 5.84, 1.69], [14.3, 13.12, 4.87], [7.16, 0.3, 7.38], [8.84, 11.81, 7.47], [2.0, 4.81, 14.52], [7.79, 3.08, 11.78], [4.06, 12.6, 10.28], [4.58, 5.84, 7.43], [0.69, 2.57, 10.8], [11.06, 11.16, 4.38], [2.21, 7.6, 9.91], [9.45, 6.94, 4.59], [7.75, 12.03, 12.31], [13.03, 4.61, 4.46], [8.14, 11.76, 0.09], [12.28, 13.37, 8.92], [11.24, 9.2, 1.55], [9.8, 8.91, 11.33], [3.87, 9.19, 9.66], [12.64, 3.15, 0.11], [6.41, 4.41, 4.51], [9.89, 2.36, 5.68], [2.07, 13.98, 12.41], [9.42, 5.3, 0.03], [13.76, 3.59, 6.49], [10.85, 1.7, 0.94], [9.25, 1.15, 7.91], [5.36, 14.21, 0.15], [10.12, 8.44, 9.03], [9.51, 6.13, 9.03], [5.66, 12.0, 8.66], [3.16, 6.08, 11.62], [8.9, 13.74, 3.94], [11.35, 4.94, 7.97], [13.03, 1.77, 11.09], [0.22, 2.39, 2.23], [4.32, 1.92, 9.43], [6.99, 6.61, 11.3], [4.76, 12.54, 3.22], [13.74, 11.45, 1.72], [11.75, 6.02, 11.89], [0.85, 9.98, 7.65], [11.84, 8.97, 13.85], [8.26, 1.52, 4.29], [4.98, 7.27, 12.39], [12.86, 10.05, 10.65], [7.09, 8.66, 7.8], [12.86, 7.95, 2.78], [4.44, 2.88, 13.0], [12.76, 0.03, 3.76], [13.27, 10.04, 6.72], [1.15, 8.19, 1.13], [3.71, 0.25, 6.04], [5.2, 0.66, 12.59], [4.47, 5.75, 1.77], [0.4, 4.87, 10.88], [4.14, 10.71, 11.71], [2.29, 12.32, 14.08]], "Te": [[10.81, 3.97, 12.81], [14.25, 5.47, 13.39], [4.47, 0.49, 3.59], [0.11, 13.45, 10.85], [7.32, 9.56, 11.59], [7.48, 6.36, 3.12], [1.21, 13.06, 1.69], [4.7, 8.61, 6.86], [2.16, 2.34, 0.56], [0.73, 10.75, 10.22], [10.21, 12.69, 10.73], [1.8, 9.36, 3.44], [7.9, 14.27, 0.52]]}}, "density": {"method": "The volume that VASP's r²SCAN+rVV10 gave after the learned potential's quench.", "known_error": "It was about 4% under the measured density in 32 chalcogenide glasses and films.", "g_per_cm3": 4.7}, "thermal_conductivity": {"method": "Calculated by the harmonic theory of Allen and Feldman, in r²SCAN+rVV10 without spin, by our plane-wave PAW DFT code. That relaxed the cell's atoms again at its volume, to 0.003 eV/Å, and found its force constants by perturbation theory, at 300 eV and Γ. They were interpolated to 4×4×4 wavevectors, with the long-ranged forces of the Born charges. A mode's diffusivity sums its couplings to the others by the heat flux, and we gave that sum's delta function a Gaussian's standard deviation of 0.34 meV, which is four spacings of the lower half of the modes. The modes have Bose–Einstein statistics, and the structure is frozen at every temperature. Anharmonicity, the long free paths of sound waves, any electrons' heat and a film's interfaces are left out.", "known_error": "It usually reads low, and it failed its check on changes. For about 35 chalcogenide glasses and films at room temperature, it gave a median of about 0.75 of the measured value, and 0.6 to 1.15 for eight in ten. Most bulk selenides read about 0.7, as did Ge₂Sb₂Te₅, the best-measured film, while one laboratory's films and two Te-rich glasses mostly read high. It followed the changes among bulk Ge–Ga–Se glasses, but among like tellurides it did worse than assuming none. Other temperatures are unchecked, and many such glasses soften or crystallise below 600 K.", "at_300_k_w_per_m_k": 0.15, "along_x_y_and_z_at_300_k_w_per_m_k": [0.154, 0.151, 0.146], "by_temperature_w_per_m_k": {"100 K": 0.139, "150 K": 0.145, "200 K": 0.148, "250 K": 0.15, "300 K": 0.15, "400 K": 0.151, "500 K": 0.151, "600 K": 0.152}}, "run_times": ["r²SCAN+rVV10 relaxation, perturbation theory with a field and Allen–Feldman sums in our DFT code (100 atoms): 1,246 s on 16 vCPUs (AMD EPYC)."]}